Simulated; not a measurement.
{"material": "amorphous Zr₆₃Hf₃₇ oxide", "nominal_atomic_percent": {"Hf": 12.33, "O": 66.67, "Zr": 21.0}, "how_its_cells_were_made": "The learned potential PET-MAD-S 1.6 cooled 6 melts of about 100 atoms (starting temperature 4000 to 4500 K) at 89 to 98 K/ps, with its pressure corrected to DFT's, to 45% of their starting temperature, and then to 300 K in a few ps. VASP, in r²SCAN+rVV10 without spin, then relaxed each glass's atoms and volume at 0 K. Springs kept the hot anions from pairing. So fast a quench leaves more disorder than a real glass has, and the composition may really crystallise or unmix.", "cell": "Number 4 of 6. One cell's values scatter about the glass's.", "atoms_in_the_cell": {"Hf": 12, "O": 66, "Zr": 21}, "structure": {"method": "A learned potential's quench, last relaxed in r²SCAN+rVV10 by our DFT code.", "cubic_cell_side_angstrom": 10.713, "positions_angstrom": {"Hf": [[8.04, 3.88, 7.19], [0.76, 3.96, 1.37], [7.86, 0.44, 3.78], [0.06, 6.78, 10.07], [0.31, 0.4, 6.06], [2.76, 8.11, 2.12], [10.15, 2.86, 4.29], [2.93, 3.43, 5.39], [5.83, 1.81, 5.84], [0.6, 0.52, 1.47], [2.78, 0.75, 3.81], [8.22, 4.33, 10.35]], "O": [[3.67, 5.16, 4.47], [4.06, 8.77, 0.48], [7.73, 5.89, 6.7], [5.76, 7.3, 5.68], [2.14, 10.18, 6.05], [0.9, 8.18, 8.72], [7.09, 0.28, 1.82], [8.42, 2.38, 3.21], [3.59, 7.01, 9.37], [6.88, 4.01, 8.87], [4.76, 2.79, 1.34], [8.21, 9.12, 4.06], [1.27, 1.86, 4.99], [7.33, 6.22, 10.43], [7.74, 4.51, 1.63], [9.82, 3.44, 6.38], [1.27, 1.37, 7.66], [7.12, 3.55, 5.47], [1.8, 5.17, 2.58], [4.81, 3.55, 6.09], [8.05, 8.55, 7.12], [7.35, 2.52, 0.18], [5.27, 0.63, 7.69], [9.41, 5.6, 8.7], [1.39, 7.8, 3.56], [2.67, 0.98, 1.78], [1.55, 9.51, 1.01], [10.58, 9.13, 5.61], [1.3, 5.41, 9.15], [9.51, 3.1, 9.08], [2.35, 3.96, 7.4], [9.4, 7.88, 1.71], [9.63, 0.3, 7.63], [3.32, 9.13, 7.95], [4.8, 5.12, 10.71], [3.88, 9.73, 3.01], [0.97, 2.15, 0.05], [4.67, 5.51, 7.62], [3.77, 1.34, 5.64], [9.13, 8.16, 9.8], [5.67, 4.29, 3.2], [0.33, 2.38, 2.51], [1.04, 4.28, 5.2], [7.29, 1.94, 7.52], [9.65, 6.98, 4.21], [7.21, 6.24, 3.82], [5.99, 1.47, 3.8], [10.06, 4.72, 3.22], [9.53, 0.97, 4.87], [1.03, 10.48, 3.46], [2.57, 0.25, 9.59], [6.02, 7.83, 8.83], [4.18, 6.69, 1.98], [2.6, 3.96, 0.5], [5.0, 0.7, 10.65], [2.93, 7.23, 6.13], [3.16, 2.79, 3.48], [10.06, 0.09, 10.54], [10.05, 5.19, 0.58], [1.63, 7.21, 0.49], [7.03, 0.11, 5.66], [4.19, 2.78, 9.14], [7.43, 10.7, 9.57], [6.58, 8.64, 0.94], [9.51, 10.44, 2.26], [0.41, 6.46, 6.37]], "Zr": [[6.66, 2.81, 2.17], [3.87, 4.55, 2.24], [5.32, 7.02, 0.01], [4.54, 7.42, 7.36], [3.24, 0.43, 7.6], [8.43, 9.6, 0.55], [3.44, 4.88, 9.12], [10.26, 8.94, 3.51], [8.66, 6.09, 2.46], [7.89, 7.07, 8.59], [5.65, 5.16, 5.05], [7.7, 10.5, 7.6], [0.76, 5.97, 4.24], [6.14, 1.96, 9.34], [2.46, 8.87, 9.89], [0.5, 4.71, 7.35], [7.78, 7.55, 5.31], [5.27, 10.16, 1.46], [3.26, 1.95, 0.12], [1.45, 8.27, 6.73], [10.57, 1.45, 9.14]]}}, "density": {"method": "The volume that VASP's r²SCAN+rVV10 gave after the learned potential's quench.", "known_error": "It was 4% from the measured density (root mean square) in 45 oxide glasses and dense films.", "g_per_cm3": 6.91}, "thermal_conductivity": {"method": "Calculated by the harmonic theory of Allen and Feldman, in r²SCAN+rVV10 without spin, by our plane-wave PAW DFT code. That relaxed the cell's atoms again at its volume, to 0.003 eV/Å, and found its force constants by perturbation theory, at 500 eV and Γ. They were interpolated to 4×4×4 wavevectors, with the long-ranged forces of the Born charges. A mode's diffusivity sums its couplings to the others by the heat flux, and we gave that sum's delta function a Gaussian's standard deviation of 1.2 meV, which is four spacings of the lower half of the modes. The modes have Bose–Einstein statistics, and the structure is frozen at every temperature. Anharmonicity, the long free paths of sound waves, any electrons' heat and a film's interfaces are left out.", "known_error": "It usually reads low, and it failed its check on films. For about 55 bulk oxide glasses at room temperature, it gave a median 0.8 of the measured value, and 0.65 to 1.1 for eight in ten. About a quarter of those were measured as diffusivities, which we multiplied by our own heat capacities. For 19 oxide and nitride films the median was 0.8 too, but that range was 0.5 to 1.6, and it predicted the changes between one laboratory's films no better than assuming none. In–Zn and In–Ga–Zn oxides read 0.45 to 0.75, and no oxide of Hf or Zr could be checked. Other temperatures are nearly unchecked, and the cold values can be much lower still, as Si₃N₄'s was at 100 K.", "at_300_k_w_per_m_k": 0.921, "along_x_y_and_z_at_300_k_w_per_m_k": [0.908, 0.933, 0.922], "by_temperature_w_per_m_k": {"100 K": 0.437, "150 K": 0.622, "200 K": 0.758, "250 K": 0.854, "300 K": 0.921, "400 K": 1.0, "500 K": 1.05, "600 K": 1.08}}, "dielectric_response": {"method": "Perturbation theory in r²SCAN+rVV10 by our DFT code, on a shifted 2×2×2 mesh, with the ions' part from the harmonic modes at Γ. One soft mode can dominate that part in a cell.", "known_error": "These weren't themselves checked against measurements. In 356 oxide cells both constants were a median 2% above those of a method in VASP, whose static constant erred by about 25% against measured oxides. That one was 1.6 to 1.8 times too high for five of nine films with much La or Zr, and only 0.4 to 0.6 of the four highest measured constants, those of Nb₂O₅, SrTa₂O₆, LaLuO₃ and a bismuth borate.", "electronic_dielectric_constant": 4.58, "static_dielectric_constant": 22.2, "mean_born_charges_e": {"Hf": 4.97, "O": -2.53, "Zr": 5.1}}, "run_times": ["r²SCAN+rVV10 relaxation, perturbation theory with a field and Allen–Feldman sums in our DFT code (99 atoms): 589 s on 16 vCPUs (AMD EPYC)."]}